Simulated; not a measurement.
{"formula": "YPt2Cu3", "space_group": "Imm2", "property": "orbital make-up of the electronic states", "method": {"name": "r²SCAN, with Löwdin's projections of the states", "program": "our DFT code", "known_error": "In our tests on 61 crystals, our DFT code and VASP agreed within 0.05 eV on a centre and 1 point on a share nine times in ten, but another choice of orbitals often changes a share by 10 to 60% of itself, and typically moves a centre by 0.1 eV, or by 0.3 for an early metal's d and 0.7 for a metal's p."}, "notes": ["Our DFT code projects the states on free atoms' orbitals, made orthogonal by Löwdin's method, and our own script averages over energy, so counts and shares are approximate.", "A shell's centre is the mean energy of the middle 80% of its filled states, over all its element's atoms, and its marks are the means around their 10% and 90% points. Its count includes its share of the bonds, so a formally empty shell has one too.", "Energies are from the Fermi level, and states are counted down to −12 eV, or −17 for Y 4d. A shell may have gaps between its marks, so its centre is a mean and needn't be a level. Weight in a distant band can pull a mark far out, and the centre too.", "Densities of states are of both spins, and are converged to about 5%, except beside narrow peaks and in dips. Those at the Fermi level are averaged over about 0.1 eV, so beside a steep edge they take in its tail.", "The d shell of Y is wide enough to take in part of the neighbours' states, so its weight in the filled states and at the Fermi level can be too high.", "These states are calculated without spin–orbit coupling, which would split Pt 5d."], "caution": "Some of these results are doubtful; see the notes after them.", "structure": {"cell": {"a": 4.815, "b": 5.457, "c": 7.215}, "sites": [["Y", "2a", 0, 0, 0], ["Pt", "4d", 0, 0.2472, 0.3597], ["Cu", "2b", 0, 0.5, 0.7816], ["Cu", "4c", 0.2498, 0, 0.6092]], "relaxed_in": "r²SCAN", "starting_structure": "a calculated one, made by putting other elements into a structure from the Materials Project or the Crystallography Open Database and relaxing it with the learned potential PET-OMat"}, "values": {"filled_shells": {"Y 4d": {"electrons_per_atom": 2.2, "centre_eV": -3.2, "lower_mark_eV": -5.7, "upper_mark_eV": -0.7}, "Pt 5d": {"electrons_per_atom": 9.1, "centre_eV": -3.48, "lower_mark_eV": -5.4, "upper_mark_eV": -1.4}, "Cu 3d": {"electrons_per_atom": 9.8, "centre_eV": -2.81, "lower_mark_eV": -4.4, "upper_mark_eV": -1.7}}, "states_at_the_fermi_level_per_eV_per_atom": 0.22, "mean_states_per_eV_per_atom_in_ranges_from_the_fermi_level": {"−1.5 to 0 eV": 0.58, "−0.3 to 0 eV": 0.21, "0 to 0.3 eV": 0.25, "0 to 1.5 eV": 0.37}, "shares_at_the_fermi_level_percent": {"Y 4d": 18, "Pt 5d": 18, "Cu 3d": 14, "the rest": 50}, "states_at_the_fermi_level_per_eV_per_atom_of_its_element": {"Y 4d": 0.24, "Pt 5d": 0.12, "Cu 3d": 0.059}}, "ground_state": {"method": "r²SCAN", "program": "our DFT code", "energy_above_hull_meV_per_atom": 21, "magnetic_order": "none"}, "notes_on_the_results": {"notes": ["Within 1.5 eV of the Fermi level the density of states, per eV and atom and averaged over about 0.1 eV, is highest (1.60) at the lower end of that range. Within 1.5 eV of the Fermi level it is lowest (0.22) at −0.25 eV.", "The rest of the states lies in shells that aren't named, such as most elements' outer s, or in no orbital, as between the atoms. At the Fermi level it is so large that the named shells are a poor description. Most metals' empty p shells aren't projected on, so their neighbours' counts and shares take in part of that weight."]}, "run_times": {"this_property": ["Our DFT code, r²SCAN single point with density of states (6 atoms, 9×9×9 k-mesh, 16×16×16 k-mesh for the density of states): 44 s on 16 vCPUs (AMD EPYC)."]}}